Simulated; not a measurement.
{"formula": "K3Sc2PaS6", "space_group": "C2/m", "property": "band gap", "method": {"name": "HSE06, without phonons or spin–orbit coupling", "program": "dft", "known_error": "In our tests HSE06 left no gap in two magnets that are measured to have one of about 1 eV or more."}, "notes": ["The calculation keeps the crystal's symmetry, so it could miss a gap that needs orbitals or charges to order, or atoms to pair.", "The remaining notes are on the crystal's structure and ground state.", "Few compounds of Pa have been made, so a missing competing phase is likelier than usual.", "A partly filled 5f shell has several states in r²SCAN, and a calculation can end in one that is up to 0.1 eV per atom above the lowest, with another gap and another ranking of the magnetic orders.", "r²SCAN puts the filled 5f levels of protactinium too high and the empty ones too low, which can close a gap.", "r²SCAN can give a metal moments that are too large, or that the real one lacks, and can choose the wrong order."], "caution": "The crystal's structure or ground state is in some doubt; see the notes after the results.", "values": {"band_gap_eV": 0.0}, "structure": {"cell": {"a": 6.777, "b": 11.741, "c": 7.659, "beta": 107.18}, "sites": [["K", "2a", 0, 0, 0], ["K", "4g", 0, 0.3345, 0], ["Sc", "4h", 0, 0.1668, 0.5], ["Pa", "2d", 0, 0.5, 0.5], ["S", "4i", 0.2219, 0, 0.6987], ["S", "8j", 0.2386, 0.3278, 0.699]], "relaxed_in": "r²SCAN", "starting_structure": "a calculated one from the Alexandria database"}, "ground_state": {"method": "r²SCAN", "program": "dft", "energy_above_hull_meV_per_atom": 34, "band_gap_eV": 0.0, "band_gap_with_spin_orbit_eV": 0.0, "magnetic_order": "antiferromagnetic"}, "notes_on_the_results": {"notes": ["The remaining notes are on the crystal's structure and ground state.", "The ground state's moments on protactinium are the spins alone, without the orbital moments that spin–orbit coupling brings. The real moments on protactinium, and their order, may be quite different, or they may vanish."]}, "run_times": {"this_property": ["HSE06 single point with band energies, 2 runs (24 atoms, 30 k-points, bands at 11 k-points, spin-polarised): 24 min each on 32 vCPUs (Intel Xeon).", "PBEsol+U single point, 3 runs (24 atoms, 9 k-points, spin-polarised): 24 s to 2.6 min each on 4 vCPUs (Intel Xeon), summing to 3.5 min.", "PBEsol+U search for the lowest filling of the orbitals (24 atoms, 9 k-points, spin-polarised, light settings): 4.9 min on 4 vCPUs (Intel Xeon).", "Together these used 26 vCPU-hours."]}}